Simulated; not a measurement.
{"formula": "Nb6ZnSn", "space_group": "Cmmm", "property": "electric field gradients and quadrupole couplings", "method": {"name": "r²SCAN", "program": "dft", "known_error": "In our tests on 74 crystals, 83 quadrupole couplings of various elements lay typically 10% from the measured ones, and within 25% four times in five, though small ones can be far off."}, "notes": ["The gradients are for atoms at rest. Vzz is the tensor's principal value of largest size. A coupling is the size of eQVzz/h, for the isotope's tabulated quadrupole moment Q (Stone, IAEA, INDC(NDS)-0833, 2021). A site's number counts its element's sites in the structure's order.", "Spin–orbit coupling is left out, which can move the gradients at and beside Sn. In our tests it moved some heavy elements' by next to nothing, and Bi's in Bi₂Se₃ by over half."], "caution": "Some of these results are doubtful; see the notes after them.", "values": {"sites": {"Nb1": {"Vzz_1e21_V_per_m2": -6.59, "asymmetry": 0.46, "Vzz_axis": "along c", "isotope": "93Nb", "quadrupole_coupling_size_MHz": 51.0, "highest_NQR_line_MHz": 8.35}, "Nb2": {"Vzz_1e21_V_per_m2": -5.76, "asymmetry": 0.36, "Vzz_axis": "along b", "isotope": "93Nb", "quadrupole_coupling_size_MHz": 44.5, "highest_NQR_line_MHz": 7.34}, "Nb3": {"Vzz_1e21_V_per_m2": -3.43, "asymmetry": 0.21, "Vzz_axis": "along a", "isotope": "93Nb", "quadrupole_coupling_size_MHz": 26.5, "highest_NQR_line_MHz": 4.41}, "Zn": {"Vzz_1e21_V_per_m2": 2.79, "asymmetry": 0.7, "isotope": "67Zn", "quadrupole_coupling_size_MHz": 8.23, "highest_NQR_line_MHz": 2.29}, "Sn": {"Vzz_1e21_V_per_m2": -4.04, "asymmetry": 0.42}}}, "structure": {"cell": {"a": 7.167, "b": 8.92, "c": 4.466}, "sites": [["Nb", "4e", 0.25, 0.25, 0], ["Nb", "4h", 0.2338, 0, 0.5], ["Nb", "4j", 0, 0.2527, 0.5], ["Zn", "2a", 0, 0, 0], ["Sn", "2b", 0.5, 0, 0]], "relaxed_in": "r²SCAN", "starting_structure": "a calculated one from the Alexandria database"}, "ground_state": {"method": "r²SCAN", "program": "dft", "energy_above_hull_meV_per_atom": 54, "magnetic_order": "none"}, "notes_on_the_results": {"notes": ["By Löwdin's projections, Nb1's d orbitals hold 4.42 electrons, and dxy + dx²−y² − (dxz + dyz)/2 − dz² is −0.14, with z along the axis of Vzz; Nb2's d orbitals hold 4.41 electrons, and dxy + dx²−y² − (dxz + dyz)/2 − dz² is −0.14, with z along the axis of Vzz; Nb3's d orbitals hold 4.43 electrons, and dxy + dx²−y² − (dxz + dyz)/2 − dz² is −0.04, with z along the axis of Vzz. These counts move charge from anions to cations, so they compare only between sites with like neighbours, and to about 0.03 electron. A positive imbalance makes Vzz more positive, but uneven p orbitals, which aren't counted, often outweigh it.", "At Zn and Sn, a coarser mesh of k-points may change the gradient by up to a quarter, or by 0.04 × 10²¹ V/m² where it is small."]}, "run_times": {"this_property": ["r²SCAN single point with electric field gradients, 2 runs (8 atoms): 16 s (1,296 k-points) and 37 s (2,744 k-points) on 16 vCPUs.", "r²SCAN single point (8 atoms, 588 k-points): 30 s on 4 vCPUs (AMD EPYC).", "Together these used 16 vCPU-minutes."]}}